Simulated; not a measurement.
{"formula": "CaCuSb", "space_group": "P-6m2", "property": "plasma frequency and Fermi velocity", "method": {"name": "r²SCAN", "program": "The DFT code and BoltzTraP2 26.3.1", "known_error": "In our tests on 28 metals, its plasma frequencies missed the measured ones by 13% in the median and were mostly too high, most of all in the magnets Fe and FeSn, at 1.7 and 2.6 times the measured."}, "notes": ["BoltzTraP2 interpolated the bands from 240 irreducible k-points. The sums over the Fermi surface are at 300 K, without spin–orbit coupling. The plasma frequency is Drude's, unscreened. All electrons are taken to have one mean free path λ, which isn't calculated. Correlations that make electrons heavier are left out."], "caution": "Some of these results are doubtful; see the notes after them.", "values": {"plasma_frequency_eV": 1.33, "rms_fermi_velocity_1e5_m_per_s": 3.08, "resistivity_times_mean_free_path_1e-16_ohm_m2": 118, "lowest_plasma_frequency_eV": 0.73, "highest_plasma_frequency_eV": 1.54, "resistivity_times_mean_free_path_along_best_axis_1e-16_ohm_m2": 96.4, "resistivity_times_mean_free_path_along_worst_axis_1e-16_ohm_m2": 215}, "structure": {"cell": {"a": 4.413, "c": 12.551}, "sites": [["Ca", "1a", 0, 0, 0], ["Ca", "2g", 0, 0, 0.3351], ["Cu", "1d", "1/3", "2/3", 0.5], ["Cu", "2i", "2/3", "1/3", 0.1649], ["Sb", "1f", "2/3", "1/3", 0.5], ["Sb", "2h", "1/3", "2/3", 0.1714]], "relaxed_in": "r²SCAN", "starting_structure": "a calculated one from the Alexandria database"}, "ground_state": {"method": "r²SCAN", "program": "dft", "energy_above_hull_meV_per_atom": 18, "magnetic_order": "none"}, "notes_on_the_results": {"notes": ["The plasma frequency is 1.54 eV in the ab plane and 0.73 along c, with a root mean square of 1.33. On their own k-mesh, these sums have 0.17 states per eV and atom at the Fermi level.", "The resistivity times λ is 96.4 × 10⁻¹⁶ Ω m² in the ab plane and 215 along c, with a harmonic mean of 118.", "In this method it has few carriers, whose number rests on a slight overlap of the bands, so these figures are only rough.", "The remaining notes are on the crystal's structure and ground state.", "The crystal lies 18 meV per atom above another structure of this formula, a measured one (COD 1540131) in space group P6_3/mmc."]}, "run_times": {"this_property": ["r²SCAN single point with band energies (9 atoms, 324 k-points, bands at 48 k-points): 53 s on 4 vCPUs (Intel Xeon).", "r²SCAN single point with band energies, 4 runs (9 atoms, 324 k-points): from 16 s (bands at 108 k-points) to 27 s (bands at 320 k-points) on 16 vCPUs, summing to 80 s.", "BoltzTraP2, band interpolation and Boltzmann transport, 3 runs (9 atoms, 8 bands): from 3 s (48 irreducible k-points) to 6 s (240 irreducible k-points) on 4 vCPUs (AMD EPYC), summing to 13 s.", "Together these used 26 vCPU-minutes."]}}